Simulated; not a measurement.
{"material": "amorphous SiO₂/largely crystalline HfO₂ with an oxide layer of 75% Sn and 25% Lu", "family": "dipole layers between amorphous silica and largely crystalline hafnia", "design": {"dopant": "Lu", "codopant": "Sn", "share": 75}, "added_cations_1e14_per_cm2": {"Lu": 1.81, "Sn": 5.44}, "method": "Learned potentials made this structure. NEP89 quenched the two films, and PET-MAD relaxed them, and then, with every mass set to 25 u, melted the middle of the stack at 5000 K, held it at 3200 K for 4.5 ps, cooled it to 1400 K in 9 ps and then to 100 K, and relaxed it. r²SCAN at 500 eV (PAW, Γ point, dipole correction) then relaxed it for up to 12 steps, towards 0.12 eV/Å. Atoms tagged 0 stayed where the potentials put them, and those tagged 2 moved as one body. The undoped stacks' and crystalline oxides' values were calculated beforehand in the DFT code, with the same PAW files. A threshold shift is the vacuum step of a blank, which is the same stack with a layer of HfO₂, less this stack's.", "check_against_measurements": "This method missed its check: for six elements, differences between mean shifts were 0.32 V off, where 0.25 was allowed and predicting no change gives 0.44. That supports a large change's direction, and not its size. The other quantities are unchecked. No measured shift was compared for Lu. No measured shift was compared for Sn.", "limits": "There is no silicon channel, gate metal or fixed charge, and the layer was put at the interface by hand. The potentials have no explicit long-range electrostatics. PET-MAD's energies favour large dipoles more than r²SCAN's do, so it probably exaggerates differences between layers. The slab's free faces can set its gap. The melt's height is fixed by an assumed volume for each oxide, which the added thickness mostly repeats.", "note": "This is one small glass. Its step scatters from glass to glass by 0.6 to 1.2 V, depending on the layer, so only the mean of many is a prediction. A state's shares are as the DFT code divides it among the atoms, and another division would give other shares.", "zero_of_the_shifts": "The blank only adds HfO₂ to HfO₂, which should shift nothing, yet its vacuum step lies 0.26 ± 0.05 V from that of the stack with no layer, for an unknown cause. So the zero of these shifts is unsure by about that much, and those from the blank were mostly more negative than the measured ones. This layer's mean shift is negative from the blank and positive from the stack with no layer, so the calculation doesn't show which way it moves a threshold.", "threshold_shift_of_all_cells_V": {"mean": -0.09, "standard_error": 0.071, "cells": 122, "mean_from_the_stack_with_no_layer": 0.162}, "left_out_of_the_mean_because": "the gap was under 0.2 eV", "r2SCAN": {"vacuum_step_hafnia_less_silica_eV": -1.386, "slab_gap_eV": 0.026, "highest_filled_state_shares": {"O": 0.94, "Si": 0.0, "Hf": 0.04, "Lu": 0.0, "Sn": 0.02}, "lowest_empty_state_shares": {"O": 0.63, "Si": 0.01, "Hf": 0.01, "Lu": 0.0, "Sn": 0.35}, "threshold_shift_V": -0.115, "largest_force_left_eV_per_angstrom": 0.101, "dopants": {"Lu": {"effective_coordination_number": 6.13, "oxygen_bond_angstrom": 2.262, "share_of_its_oxygens_on_Si": 0.58, "share_of_its_oxygens_on_Hf": 0.5}, "Sn": {"effective_coordination_number": 4.66, "oxygen_bond_angstrom": 2.015, "share_of_its_oxygens_on_Si": 0.3, "share_of_its_oxygens_on_Hf": 0.57}}, "Si_O_Si_bridges": 40, "oxygens_on_one_Si": 16, "O_O_bonds": 0}, "structure_from_the_learned_potentials": {"cell_angstrom": [10.5, 10.5, 29.0], "elements": "O Si O O O O Si O O O Si O O O Si O O Si O Si O Si O O O Si O Si Si O Si Si O O O O Si O O O O O Si O O O O O Si Si Si Si O O O O O O O O Si O O Si Si Si O O Si O Si O O Hf O Hf Hf Hf Hf O Hf O Hf Hf O O Hf O Hf O Hf O Hf O O Hf O O O Hf O Hf O O O O O O O O O O Hf O O O O O O O O O O O Hf Hf Hf O Hf O O Hf O O O O Hf O Hf O Hf O O O O O Lu O Sn O O Sn O Lu O O Sn O O O Sn O Sn Sn O O O", "tags": "01010000100110100100010101110100001000111101111011010101101111101001001111221122122112121211222211111221222112212122211112221221111212111222212111111111111111111111111", "positions_angstrom": [[2.121, 7.28, 5.074], [6.502, 9.356, 9.6], [10.264, 1.556, 7.809], [5.45, 1.496, 11.086], [2.691, 8.242, 7.563], [8.355, 8.876, 6.628], [4.831, 10.38, 5.958], [0.05, 10.174, 5.848], [6.921, 0.389, 9.229], [6.27, 8.581, 8.196], [0.687, 0.964, 6.585], [1.191, 7.274, 12.295], [1.426, 2.766, 9.831], [10.127, 7.461, 5.445], [2.172, 7.466, 11.074], [0.096, 8.623, 7.861], [5.405, 4.219, 6.224], [6.008, 4.525, 9.514], [1.073, 3.748, 7.414], [0.381, 2.865, 8.568], [3.674, 9.359, 5.379], [1.479, 3.436, 11.345], [3.021, 3.514, 5.551], [6.822, 7.022, 12.334], [0.8, 4.905, 5.09], [9.501, 7.848, 16.612], [7.931, 2.348, 10.714], [6.597, 1.766, 10.003], [0.868, 6.426, 5.658], [6.138, 2.976, 9.004], [1.425, 3.586, 5.838], [3.498, 0.993, 8.18], [4.831, 1.484, 5.484], [4.603, 10.494, 7.55], [7.678, 8.639, 10.426], [6.742, 6.724, 6.467], [9.913, 8.779, 6.398], [4.023, 2.496, 7.782], [3.332, 0.65, 9.744], [2.401, 1.608, 14.946], [9.277, 6.76, 11.292], [8.98, 4.284, 11.906], [6.857, 8.356, 6.71], [5.235, 4.585, 10.908], [3.382, 6.392, 11.069], [7.539, 4.935, 9.805], [0.774, 2.417, 12.383], [1.055, 6.288, 7.276], [3.982, 5.081, 11.794], [8.558, 3.822, 10.424], [1.317, 7.613, 8.166], [9.987, 5.57, 12.146], [0.813, 2.128, 5.435], [0.795, 4.906, 11.412], [2.126, 0.716, 7.328], [3.76, 0.202, 12.545], [1.839, 5.261, 15.264], [6.137, 9.443, 5.714], [8.859, 8.774, 12.843], [1.374, 7.246, 9.689], [3.835, 10.15, 10.954], [2.702, 8.993, 11.067], [7.24, 10.222, 16.291], [5.452, 5.758, 6.837], [8.114, 7.801, 11.743], [3.242, 7.932, 6.046], [4.287, 6.706, 6.23], [5.157, 9.344, 10.492], [4.372, 2.923, 6.239], [5.309, 5.519, 8.444], [0.678, 5.541, 18.987], [9.91, 5.87, 13.753], [7.592, 4.639, 20.225], [9.547, 8.48, 19.874], [2.595, 3.319, 21.905], [4.346, 4.733, 22.391], [2.937, 10.206, 14.362], [0.954, 0.86, 18.652], [4.345, 9.981, 22.404], [6.1, 5.845, 22.111], [6.26, 8.759, 19.758], [9.594, 3.316, 21.909], [0.845, 4.731, 22.391], [5.734, 8.75, 16.544], [6.252, 7.528, 18.159], [2.595, 0.593, 22.108], [7.906, 1.458, 17.207], [4.344, 8.607, 23.876], [4.28, 0.929, 17.711], [7.841, 3.358, 23.864], [0.328, 1.608, 14.107], [4.437, 5.46, 13.29], [9.596, 2.065, 23.493], [2.594, 8.567, 21.921], [4.342, 3.361, 23.862], [0.846, 9.979, 22.404], [4.346, 2.115, 19.358], [5.642, 1.957, 16.64], [2.391, 2.209, 17.67], [2.537, 8.564, 19.529], [2.607, 10.19, 18.328], [7.847, 4.731, 22.394], [0.845, 6.165, 23.922], [7.937, 9.795, 20.242], [4.346, 0.922, 23.921], [6.092, 3.321, 21.907], [6.093, 8.569, 21.921], [3.071, 7.517, 17.955], [8.37, 6.663, 16.691], [0.846, 0.921, 23.923], [0.848, 3.36, 23.862], [4.304, 4.502, 20.286], [2.596, 7.312, 23.5], [0.32, 3.144, 15.494], [7.851, 6.165, 23.924], [9.595, 0.588, 22.113], [6.097, 0.594, 22.11], [1.251, 2.071, 20.049], [5.608, 10.037, 18.282], [6.409, 0.029, 13.314], [0.766, 9.744, 20.102], [9.597, 5.843, 22.106], [9.594, 8.565, 21.92], [4.345, 6.166, 23.92], [7.716, 5.864, 18.574], [7.844, 9.979, 22.406], [6.096, 2.069, 23.492], [7.951, 7.266, 19.977], [2.649, 3.448, 19.637], [9.525, 8.735, 17.941], [9.722, 5.279, 18.321], [2.596, 2.07, 23.49], [4.314, 9.152, 20.296], [2.594, 5.846, 22.106], [2.396, 8.293, 14.847], [6.716, 8.221, 14.844], [6.056, 3.362, 19.765], [7.846, 0.92, 23.926], [9.597, 7.312, 23.5], [0.846, 8.607, 23.876], [6.097, 7.314, 23.502], [4.22, 10.062, 15.989], [7.841, 8.605, 23.878], [7.167, 1.947, 18.945], [4.717, 7.073, 15.69], [8.991, 1.062, 14.437], [9.585, 4.963, 15.682], [0.774, 7.139, 19.489], [2.76, 6.759, 16.141], [6.21, 4.595, 18.068], [0.349, 7.017, 16.23], [5.443, 1.733, 13.092], [9.377, 8.848, 15.365], [0.367, 8.02, 14.003], [1.879, 4.832, 18.088], [6.921, 5.079, 14.881], [6.027, 3.87, 16.168], [9.789, 1.116, 17.694], [9.652, 3.666, 9.244], [3.005, 3.764, 11.809], [7.926, 9.857, 14.329], [4.085, 4.24, 16.211], [2.276, 3.45, 16.017], [5.916, 6.554, 14.028], [8.036, 3.3, 16.385], [0.994, 10.206, 13.862], [1.02, 4.694, 20.322]]}, "structure_after_r2SCAN": {"cell_angstrom": [10.5, 10.5, 29.0], "elements": "O Si O O O O Si O O O Si O O O Si O O Si O Si O Si O O O Si O Si Si O Si Si O O O O Si O O O O O Si O O O O O Si Si Si Si O O O O O O O O Si O O Si Si Si O O Si O Si O O Hf O Hf Hf Hf Hf O Hf O Hf Hf O O Hf O Hf O Hf O Hf O O Hf O O O Hf O Hf O O O O O O O O O O Hf O O O O O O O O O O O Hf Hf Hf O Hf O O Hf O O O O Hf O Hf O Hf O O O O O Lu O Sn O O Sn O Lu O O Sn O O O Sn O Sn Sn O O O", "tags": "01010000100110100100010101110100001000111101111011010101101111101001001111221122122112121211222211111221222112212122211112221221111212111222212111111111111111111111111", "positions_angstrom": [[2.121, 7.28, 5.074], [6.647, 9.382, 9.54], [10.264, 1.556, 7.809], [5.489, 1.626, 10.862], [2.691, 8.242, 7.563], [8.355, 8.876, 6.628], [4.831, 10.38, 5.958], [0.05, 10.174, 5.848], [7.056, 0.422, 9.165], [6.27, 8.581, 8.196], [0.687, 0.964, 6.585], [1.374, 7.101, 12.265], [1.462, 2.698, 9.802], [10.127, 7.461, 5.445], [2.293, 7.348, 11.008], [0.096, 8.623, 7.861], [5.405, 4.219, 6.224], [6.107, 4.541, 9.44], [1.073, 3.748, 7.414], [0.381, 2.865, 8.568], [3.674, 9.359, 5.379], [1.574, 3.362, 11.304], [3.021, 3.514, 5.551], [6.97, 7.086, 12.199], [0.8, 4.905, 5.09], [9.798, 7.832, 16.523], [7.959, 2.439, 10.714], [6.738, 1.843, 9.844], [0.868, 6.426, 5.658], [6.326, 3.032, 8.821], [1.425, 3.586, 5.838], [3.498, 0.993, 8.18], [4.831, 1.484, 5.484], [4.603, 10.494, 7.55], [7.863, 8.678, 10.314], [6.742, 6.724, 6.467], [9.913, 8.779, 6.398], [4.023, 2.496, 7.782], [3.344, 0.566, 9.741], [2.774, 1.605, 14.765], [9.466, 6.808, 11.276], [9.068, 4.372, 11.901], [6.857, 8.356, 6.71], [5.346, 4.459, 10.851], [3.453, 6.241, 10.826], [7.604, 5.016, 9.794], [0.901, 2.349, 12.37], [1.055, 6.288, 7.276], [4.08, 5.024, 11.676], [8.621, 3.912, 10.433], [1.317, 7.613, 8.166], [10.165, 5.6, 12.128], [0.813, 2.128, 5.435], [0.9, 4.826, 11.361], [2.126, 0.716, 7.328], [3.977, 0.18, 12.459], [2.014, 5.173, 15.276], [6.137, 9.443, 5.714], [9.006, 8.88, 12.72], [1.381, 7.301, 9.699], [3.926, 10.05, 10.874], [2.898, 8.851, 11.139], [7.494, 10.16, 16.207], [5.452, 5.758, 6.837], [8.286, 7.853, 11.649], [3.242, 7.932, 6.046], [4.287, 6.706, 6.23], [5.343, 9.405, 10.502], [4.372, 2.923, 6.239], [5.309, 5.519, 8.444], [1.085, 5.484, 18.891], [10.139, 5.877, 13.737], [8.003, 4.523, 20.086], [9.934, 8.41, 19.76], [2.995, 3.214, 21.789], [4.745, 4.629, 22.275], [3.214, 10.121, 14.338], [1.315, 0.795, 18.554], [4.744, 9.876, 22.288], [6.499, 5.741, 21.995], [6.647, 8.677, 19.642], [9.994, 3.211, 21.793], [1.244, 4.626, 22.275], [5.998, 8.658, 16.479], [6.624, 7.447, 18.047], [2.994, 0.489, 21.992], [8.337, 1.474, 16.906], [4.744, 8.502, 23.76], [4.683, 0.891, 17.599], [8.241, 3.253, 23.748], [0.576, 1.554, 14.119], [4.514, 5.551, 13.129], [9.996, 1.96, 23.377], [2.994, 8.463, 21.805], [4.741, 3.257, 23.746], [1.246, 9.874, 22.288], [4.73, 2.056, 19.24], [5.957, 1.956, 16.365], [2.781, 2.143, 17.552], [2.93, 8.527, 19.414], [3.003, 10.169, 18.245], [8.247, 4.626, 22.278], [1.244, 6.061, 23.806], [8.322, 9.705, 20.13], [4.745, 0.818, 23.805], [6.492, 3.216, 21.791], [6.492, 8.464, 21.805], [3.464, 7.526, 17.803], [8.724, 6.598, 16.582], [1.245, 0.816, 23.807], [1.248, 3.255, 23.746], [4.7, 4.427, 20.174], [2.995, 7.208, 23.384], [0.672, 3.026, 15.49], [8.25, 6.06, 23.808], [9.994, 0.483, 21.997], [6.497, 0.489, 21.994], [1.639, 1.997, 19.933], [5.922, 9.942, 18.182], [6.729, 0.301, 13.243], [1.15, 9.675, 19.987], [9.996, 5.739, 21.99], [9.993, 8.46, 21.804], [4.745, 6.062, 23.804], [8.103, 5.766, 18.457], [8.243, 9.874, 22.29], [6.495, 1.964, 23.376], [8.371, 7.168, 19.829], [3.04, 3.377, 19.543], [9.866, 8.741, 17.828], [10.151, 5.222, 18.174], [2.996, 1.965, 23.374], [4.708, 9.073, 20.193], [2.994, 5.741, 21.99], [2.741, 8.192, 14.697], [6.828, 8.288, 14.642], [6.438, 3.285, 19.644], [8.245, 0.815, 23.81], [9.996, 7.207, 23.384], [1.245, 8.502, 23.76], [6.497, 7.21, 23.386], [4.509, 10.025, 15.891], [8.24, 8.501, 23.762], [7.468, 1.91, 18.626], [5.006, 6.988, 15.599], [9.221, 1.06, 14.618], [10.139, 4.962, 15.693], [1.166, 7.079, 19.362], [3.061, 6.666, 16.058], [6.507, 4.578, 17.984], [0.707, 7.091, 16.139], [5.466, 1.669, 12.799], [9.587, 8.762, 15.238], [0.657, 7.993, 13.962], [2.305, 4.802, 17.997], [7.025, 4.965, 14.577], [6.355, 3.909, 16.091], [10.159, 1.112, 17.56], [9.694, 3.703, 9.252], [3.12, 3.681, 11.77], [8.152, 9.847, 14.289], [4.392, 4.259, 16.005], [2.645, 3.371, 15.935], [6.089, 6.532, 13.873], [8.399, 3.424, 16.29], [1.247, 10.165, 13.944], [1.394, 4.613, 20.212]]}, "run_times": ["melt and quench of 2 cells with the learned potential PET-MAD, 64 runs (167 atoms): 2,305 to 6,877 s each on 4 vCPUs (AMD EPYC, Intel Xeon).", "r²SCAN relaxation, 128 runs (167 atoms): 154 to 1,148 s each on 16 vCPUs (AMD EPYC, Intel Xeon).", "HSE06 single point, 4 runs (167 atoms): 559 to 958 s each on 16 vCPUs (AMD EPYC, Intel Xeon)."]}